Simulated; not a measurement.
{"formula": "Sr4NiRe2O12", "space_group": "R-3m", "property": "refractive index and optical absorption", "method": {"name": "r²SCAN+U by independent particles, moved to HSE06's gap, without excitons, local fields, phonons or spin–orbit coupling", "program": "dft", "known_error": "We have no test on magnets, and in our tests on 54 other crystals with direct gaps over 1.2 eV, it missed the refractive index measured below the gap by 3% on average."}, "notes": ["In a magnet one shift for all transitions is crude, and those within an ion's own shell, which colour many such crystals, are missing. If p, d or f levels of Re form a band edge, spin–orbit coupling mixes them, which can brighten a weak or forbidden transition, though not one that parity forbids, and can shrink the spread between polarisations.", "Spin–orbit coupling, which is left out, narrows the band gap by an estimated 0.13 eV, and may move the onsets by as much.", "The onsets share the error of HSE06's gap. In our tests on 44 magnetic insulators of 3d metals, HSE06 missed the measured gap, mostly an edge of absorption, by 0.7 eV on average, and was usually too wide.", "Coordinates of k are in the reciprocal axes of the conventional cell.", "The remaining notes are on the crystal's structure and ground state.", "In our tests on oxides of divalent Mn or Ni, the gap in r²SCAN with a U was mostly too narrow, by up to 1.8 eV.", "With spin–orbit coupling a gap in r²SCAN+U is usually too narrow, so it needn't be nearer the real one than the gap without.", "r²SCAN+U can choose the wrong magnetic order, or give one to a crystal that really has none."], "caution": "The crystal's structure or ground state is in some doubt; see the notes after the results.", "structure": {"cell": {"a": 5.525, "c": 26.781}, "sites": [["Sr", "6c", 0, 0, 0.1319], ["Sr", "6c", 0, 0, 0.292], ["Ni", "3a", 0, 0, 0], ["Re", "6c", 0, 0, 0.4206], ["O", "18h", 0.1594, 0.8406, 0.6231], ["O", "18h", 0.1622, 0.8378, 0.4563]], "relaxed_in": "r²SCAN+U (U = 2.4 eV on Ni)", "starting_structure": "a calculated one from the Open Quantum Materials Database"}, "values": {"refractive_index_at_long_wavelengths": 2.3, "electronic_permittivity": 5.28, "refractive_index_at_589_nm": 2.43, "refractive_index_at_589_nm_by_polarisation": {"across c": 2.44, "along c": 2.42}, "birefringence_at_long_wavelengths": 0.023, "birefringence_at_589_nm": 0.022, "abbe_number": 12, "onset_of_direct_absorption_at_1_per_μm_eV": 3.19, "onset_above_band_gap_eV": 0.05, "onset_of_direct_absorption_at_10_per_μm_eV": 3.37, "direct_absorption_at_589_nm_per_μm": 0, "efficiency_of_an_ideal_solar_cell_0.5_μm_thick_by_direct_absorption_percent": 2.9}, "ground_state": {"method": "r²SCAN+U", "program": "dft", "energy_above_hull_meV_per_atom": 0, "magnetic_order": "ferromagnetic", "kind_of_order_is_decided_in_this_method": false}, "notes_on_the_results": {"notes": ["Every transition is moved up by 0.89 eV, which makes the least direct gap 3.17 eV, as in HSE06. The band gap in HSE06 is 3.14 eV, and without a phonon or the flip of a spin nothing is absorbed between the two.", "The transition across r²SCAN+U's least direct gap, at a point near k = (0.46, 0, 1.08), is weak: its Kane energy 2|p|²/m is 0.01 eV, as a mean over polarisations (0.02 across c and 0.00 along c). The first transition at that point whose mean Kane energy is 1 eV or more lies 1.07 eV higher.", "Some polarisation reaches 1 per μm at 3.18 eV, and at 3.33 eV all of them do, a spread of 0.16 eV. By axis, it is first reached at 3.18 eV across c and 3.33 eV along c.", "Up to 10 eV, the mean ε₂, smoothed, has a peak of 10 at 4.6 eV.", "Sunlight (AM1.5G) offers 1.2 mA/cm² above the band gap of 3.14 eV, of which a film 500 nm thick on a mirror, with no reflection at its front, absorbs 1.1. With only the radiative loss of a perfect absorber with that gap, a film's efficiency would be 2.9%.", "The remaining notes are on the crystal's structure and ground state.", "The magnetic order is undecided, since the lowest states are too close to rank with confidence."]}, "run_times": {"this_property": ["HSE06 single point with band energies (19 atoms, 32 k-points, bands at 2 k-points, spin-polarised): 52 s on 16 vCPUs (AMD EPYC).", "r²SCAN+U single point with independent-particle optics, 2 runs (19 atoms, 196 k-points, spin-polarised): 22 s (1 k-point for the optics, 62 empty bands) and 6.3 min (88 empty bands) on 16 vCPUs (AMD EPYC).", "Together these used 2.0 vCPU-hours."]}}